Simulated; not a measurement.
{"formula": "Pd2RhTe4", "space_group": "C2/m", "property": "surface energy and work function", "of": {"face": "(1 1 0)", "termination": "Te, with Pd at 0.40 Å beneath it as cut"}, "method": {"name": "r²SCAN on a slab", "program": "dft", "known_error": "In our r²SCAN tests, work functions were 0.2 eV too low on average and up to 0.7 (37 faces of 16 crystals), and five elements' mean surface energies within 21% of measurement; compounds' are untested."}, "notes": ["The surface stress is rough: in our test on one face of a metal, it went from 0.8 to 1.9 N/m with the mesh and the thickness.", "The cut breaks 9.6 Pd–Te (2.68 to 2.84 Å) and 4.8 Rh–Te (2.71 Å) bonds per nm², for the two new faces together.", "The slab is bare and stoichiometric. A learned potential (PET-OMat) chose its cut and starting positions, from which r²SCAN relaxed it. A reconstruction may have been missed, and no other thickness was tried.", "The values leave out spin–orbit coupling."], "structure": {"cell": {"a": 13.006, "b": 4.103, "c": 6.931, "beta": 119.86}, "sites": [["Pd", "4i", 0.2656, 0, 0.2876], ["Rh", "2a", 0, 0, 0], ["Te", "4i", 0.1105, 0, 0.449], ["Te", "4i", 0.3687, 0, 0.0191]], "relaxed_in": "r²SCAN", "starting_structure": "a calculated one from the Alexandria database", "slab": {"atoms": 28, "thickness_A": 15.4, "surface_cell": {"a": 6.82, "b": 7.05, "gamma": 60.0}}}, "values": {"surface_energy_J_per_m2": 0.43, "work_function_eV": 4.9, "tensile_surface_stress_averaged_over_directions_N_per_m": 0.9, "outer_atoms_move_out_from_slab_middle_A": {"Te": -0.17}}, "ground_state": {"method": "r²SCAN", "program": "dft", "energy_above_hull_meV_per_atom": 51, "magnetic_order": "none"}, "run_times": {"this_property": ["The learned potential PET-OMat, first guess at the structure, which DFT may not use (7 atoms): 6 s on 4 vCPUs (AMD EPYC).", "The learned potential PET-OMat, screening and relaxations of candidate slabs, 3 runs (at most 112 atoms): from 33 s (1 face) to 2.9 min (16 faces) on 16 vCPUs (AMD EPYC), summing to 4.2 min.", "r²SCAN relaxation in a fixed cell, 3 runs (cell with vacuum, 5 steps): from 42 s (21 atoms, 54 k-points) to 93 s (28 atoms, 36 k-points) on 16 vCPUs (Intel Xeon), summing to 3.6 min.", "r²SCAN single point, 6 runs: from 30 s (7 atoms, 1,344 k-points) to 64 s (28 atoms, 64 k-points, cell with vacuum) on 16 vCPUs (Intel Xeon), summing to 4.8 min.", "Together these used 3.4 vCPU-hours.", "These runs were for 3 cuts of its faces together."]}}